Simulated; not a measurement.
{"formula": "AmOI", "space_group": "P4/nmm", "property": "phonon spectrum", "method": {"name": "harmonic phonons by finite displacements in r²SCAN+rVV10", "program": "The DFT code for the forces and phonopy 4.13 for the interpolation, with our own scripts for the force constants and sums", "known_error": "In our tests on crystals that r²SCAN makes magnetic metals, the highest optical frequency at Γ, without any longitudinal shift, was typically 4% from the measured one and at worst 19% (12 crystals), but it gave a stable ferromagnet (hcp Co) a large imaginary mode in two programs."}, "notes": ["The force constants are from frozen waves at 6 distinct wavevectors, on a superlattice that is at least 7 Å across. The softest waves were calculated again with more k-points.", "The electrons are smeared by 0.15 eV, which weakens any anomaly that comes from the Fermi surface.", "The sums over the modes are given whether or not the crystal survives to each temperature, and leave out anharmonicity, thermal expansion, the electrons' part and the spins' part.", "The k-points can move a metal's low modes far: in our tests a denser mesh raised one by half in one metal, and made a large imaginary one real in another.", "An instability that the Fermi surface causes between the calculated wavevectors could be missed, as could a weak one to a uniform strain.", "The Debye temperature is that of a Debye spectrum with the same mean frequency, and can lie far from the usual one, which rests on the sound waves.", "Wavevectors q are in the reciprocal axes of the conventional cell.", "The vibrations are calculated without spin–orbit coupling, which can shift them with such heavy atoms.", "We haven't tested the vibrations of any compound of Np, Pu, Am or Cm against measurement.", "The remaining notes are on the crystal's structure and ground state.", "Nearly all the compounds of Am from which the hull is built are copies of like elements' compounds, so a missing competing phase is likelier than usual.", "A partly filled 5f shell has several states in r²SCAN, and a calculation can end in one that is up to 0.1 eV per atom above the lowest, with another gap and another ranking of the magnetic orders. In our tests against measurement, r²SCAN bound trivalent americium too weakly, by about 0.8 eV for each Am atom, and tetravalent by 0.4. So it can make americium divalent where it really isn't.", "The ground state's moments on americium are the spins alone, without the orbital moments that spin–orbit coupling brings. In trivalent americium, the usual kind, the orbital moment cancels the spin, so americium may really have no moment.", "r²SCAN+rVV10 can give a metal moments that are too large, or that the real one lacks, and can choose the wrong order."], "caution": "Some of these results are doubtful; see the notes after them.", "structure": {"origin_choice": 2, "cell": {"a": 3.998, "c": 9.257}, "sites": [["Am", "2c", 0.25, 0.25, 0.1282], ["O", "2a", 0.75, 0.25, 0], ["I", "2c", 0.25, 0.25, 0.6696]], "relaxed_in": "r²SCAN+rVV10", "starting_structure": "a guess, made by putting other elements into another crystal's structure, with its cell estimated from like compounds, by learned potentials and a fit to DFT's volumes"}, "values": {"has_imaginary_modes": false, "highest_frequency_cm-1": 480, "optical_frequencies_at_gamma_cm-1": [59, 59, 60, 60, 83, 83, 91, 98, 146, 294, 294, 348, 397, 397, 416], "frequencies_at_zone_boundary_cm-1": {"Z": [15, 15, 23, 52, 52, 65, 65, 79, 82, 82, 111, 143, 294, 294, 348, 397, 397, 433], "X": [49, 49, 66, 66, 73, 73, 87, 87, 100, 100, 143, 143, 346, 346, 356, 356, 398, 398], "R": [49, 49, 66, 66, 73, 73, 83, 83, 103, 103, 143, 143, 345, 345, 356, 356, 399, 399], "M": [84, 84, 85, 85, 94, 94, 94, 94, 98, 98, 151, 151, 266, 266, 309, 309, 480, 480], "A": [84, 84, 85, 85, 93, 93, 94, 94, 99, 99, 151, 151, 265, 265, 309, 309, 479, 479]}, "dispersion_cm-1": {"(ζ, 0, 0)": {"ζ = 0": [0, 0, 0, 59, 59, 60, 60, 83, 83, 91, 98, 146, 294, 294, 348, 397, 397, 416], "ζ = 1/8*": [2, 21, 41, 59, 59, 64, 68, 82, 86, 93, 105, 143, 299, 307, 346, 394, 399, 409], "ζ = 1/4*": [27, 37, 56, 60, 67, 76, 79, 81, 89, 101, 123, 136, 315, 334, 345, 387, 389, 407], "ζ = 3/8*": [46, 50, 53, 65, 69, 78, 81, 93, 97, 101, 137, 138, 335, 337, 366, 374, 374, 408], "ζ = 1/2": [49, 49, 66, 66, 73, 73, 87, 87, 100, 100, 143, 143, 346, 346, 356, 356, 398, 398]}, "(ζ, ζ, 0)": {"ζ = 0": [0, 0, 0, 59, 59, 60, 60, 83, 83, 91, 98, 146, 294, 294, 348, 397, 397, 416], "ζ = 1/8": [21, 32, 49, 66, 68, 69, 69, 81, 95, 99, 102, 139, 290, 339, 344, 383, 392, 418], "ζ = 1/4*": [33, 60, 73, 77, 77, 80, 81, 83, 106, 112, 125, 133, 286, 330, 342, 365, 401, 444], "ζ = 3/8*": [63, 77, 81, 84, 87, 89, 93, 93, 100, 108, 144, 145, 274, 291, 315, 326, 459, 470], "ζ = 1/2": [84, 84, 85, 85, 94, 94, 94, 94, 98, 98, 151, 151, 266, 266, 309, 309, 480, 480]}, "(0, 0, ζ)": {"ζ = 0": [0, 0, 0, 59, 59, 60, 60, 83, 83, 91, 98, 146, 294, 294, 348, 397, 397, 416], "ζ = 1/8*": [6, 6, 8, 57, 57, 62, 62, 83, 83, 88, 101, 145, 294, 294, 348, 397, 397, 418], "ζ = 1/4*": [11, 11, 16, 55, 55, 64, 64, 83, 83, 84, 106, 144, 294, 294, 348, 397, 397, 424], "ζ = 3/8*": [14, 14, 21, 53, 53, 65, 65, 80, 82, 82, 110, 144, 294, 294, 348, 397, 397, 430], "ζ = 1/2": [15, 15, 23, 52, 52, 65, 65, 79, 82, 82, 111, 143, 294, 294, 348, 397, 397, 433]}}, "density_of_states": {"bin_width_cm-1": 25, "percent_of_modes": [2, 4, 18, 25, 9, 10, 0, 0, 0, 0, 1, 3, 5, 8, 4, 4, 4, 2, 2, 0]}, "mean_frequency_cm-1": 178, "mean_frequency_by_element_cm-1": {"Am": 96, "O": 357, "I": 79}, "debye_temperature_of_the_mean_frequency_K": 341, "widest_gap_cm-1": 114, "branch_groups": [{"branches": 12, "range_cm-1": [0, 151], "kinetic_energy_percent": {"I": 50, "Am": 49}}, {"branches": 6, "range_cm-1": [265, 480], "kinetic_energy_percent": {"O": 99}}], "zero_point_energy_meV_per_atom": 33.0, "vibrational_free_energy_meV_per_atom": {"50 K": 32, "100 K": 26, "200 K": 2, "298 K": -32, "600 K": -178, "1000 K": -431}, "vibrational_entropy_J_per_K_mol_atoms": {"50 K": 6.8, "100 K": 15.9, "200 K": 28.8, "298 K": 37.5, "600 K": 54.2, "1000 K": 66.7}, "isochoric_heat_capacity_J_per_K_mol_atoms": {"50 K": 10.3, "100 K": 15.9, "200 K": 20.9, "298 K": 22.8, "600 K": 24.4, "1000 K": 24.7}, "isochoric_specific_heat_at_298_K_J_per_g_K": 0.178, "mean_on_site_force_constant_N_per_m": {"Am": 165, "O": 124, "I": 50}, "rms_displacement_along_one_axis_at_298_K_Å": null, "rms_displacement_along_one_axis_at_0_K_Å": null, "rms_displacement_by_axis_at_298_K_Å": null}, "ground_state": {"method": "r²SCAN+rVV10", "program": "dft", "energy_above_hull_meV_per_atom": 0, "magnetic_order": "ferromagnetic", "kind_of_order_is_decided_in_this_method": false}, "notes_on_the_results": {"notes": ["No mode is imaginary at the wavevectors that were calculated. Between them the interpolation dips to 8i cm⁻¹ in a few modes, which is probably its own error. Calculated directly at q = (1/8, 1/8, 0), where it gave 6i, the lowest mode is 21 cm⁻¹.", "The zone's boundary is listed only where a wave doubles the cell. The softest mode there has 73% of its kinetic energy on Am and 23% on I, and moves the atoms mostly perpendicular to c.", "The displacements are unsettled and may be far off, and the sums at 50 to 200 K are less sure than the rest, since they rest on the longest waves, which the interpolation makes too soft.", "It's calculated as a metal, without LO–TO splitting, so if the real crystal has a gap, the top of each band of modes may be too low.", "The forces are those of its calculated ferromagnetic order at 0 K.", "The dispersion's lines are in the reciprocal axes of the conventional cell, and run from Γ up to the wave that doubles the primitive cell. A point with * is interpolated, which is least sure for the lowest branches, and can make a real mode imaginary. On a superlattice under 10 Å across, a low mode with * can be off by half or more, as one was in our test of HfVGe. Here the interpolation may well make the lowest modes too soft.", "The remaining notes are on the crystal's structure and ground state.", "The magnetic order is undecided, since the lowest states are too close to rank with confidence.", "r²SCAN puts the filled 5f levels of americium too high and the empty ones too low, which can close a gap, and then makes its magnetic order unreliable. Such salts are usually insulators, so the real crystal may well have a gap.", "Spin–orbit coupling takes the ground state's density of states at the Fermi level from 0.30 to 0.98 per eV per atom. So large a change may come from a sharp peak, and is then unreliable."]}, "run_times": {"this_property": ["r²SCAN+rVV10 single point, 25 runs (spin-polarised): from 33 s (6 atoms, 800 k-points) to 52 min (12 atoms, 1,024 k-points) on 16 vCPUs, summing to 5.9 h.", "r²SCAN+rVV10 single point, 3 runs (48 atoms, 84 k-points, spin-polarised): 71 to 88 min each on 32 vCPUs (Intel Xeon), summing to 4.0 h.", "phonopy, phonon spectrum and thermal properties from given force constants (6 atoms): 2 s on 4 vCPUs (AMD EPYC).", "phonopy, phonon density of states from given force constants (6 atoms): 1 s on 4 vCPUs (Intel Xeon).", "phonopy, phonon dispersion from given force constants (6 atoms): 1 s on 4 vCPUs (Intel Xeon).", "Together these used 224 vCPU-hours."]}}